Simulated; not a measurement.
{"formula": "Li4GaCr3O8", "space_group": "P2/m", "property": "magnetocrystalline anisotropy and orbital moments", "method": {"name": "r²SCAN with spin–orbit coupling, in the projected form, by second variation, without the spins' canting", "program": "dft", "known_error": "On insulators with first-row d³ or high-spin d⁵ ions in our tests, it missed the measured anisotropy by up to 0.35 meV per magnetic atom. On eight of those in the DFT code, second variation missed by up to 0.13 meV, which was half of that crystal's measured value, and gave the wrong sign for one with a tiny anisotropy. r²SCAN has no unique form for spins that can tilt. On 60 random magnets with small cells, in the DFT code but with older PAW data and coarser k-meshes, the spin–orbit part in its multicollinear form, which we trust less, differed from the projected form's by a median of 21%, and had the other sign for 6."}, "notes": ["The anisotropy is for 0 K, and includes the dipolar energy. We haven't tested the orbital moments against measurements.", "The remaining notes are on the crystal's structure and ground state.", "In our tests on oxides, the gap in r²SCAN with a U missed measured ones by 0.5 eV on average, and was about as often too wide as too narrow.", "r²SCAN+U can choose the wrong magnetic order, or give one to a crystal that really has none."], "caution": "Some of these results are doubtful; see the notes after them.", "structure": {"cell": {"a": 5.022, "b": 5.82, "c": 5.078, "beta": 109.22}, "sites": [["Li", "1a", 0, 0, 0], ["Li", "1b", 0, 0.5, 0], ["Li", "2j", 0.5, 0.2498, 0], ["Ga", "1g", 0.5, 0, 0.5], ["Cr", "1h", 0.5, 0.5, 0.5], ["Cr", "2k", 0, 0.2495, 0.5], ["O", "2m", 0.2438, 0, 0.7262], ["O", "2n", 0.2402, 0.5, 0.726], ["O", "4o", 0.2591, 0.249, 0.2738]], "relaxed_in": "r²SCAN+U (U = 1 eV on Cr)", "starting_structure": "a calculated one from the Materials Project"}, "values": {"anisotropy_constant_MJ_per_m3": 0.18, "anisotropy_energy_meV_per_magnetic_atom": 0.054, "easy_axis": "[0.32 0 1]", "hard_axis": "[1 0 0.02]", "direction_is_clear_of_the_known_error": false, "orbital_moments_μB": {"spins along [0.32 0 1]": {"Cr1": -0.023, "Cr2": -0.023}, "spins along b": {"Cr1": -0.021, "Cr2": -0.021}}}, "ground_state": {"method": "r²SCAN+U", "program": "dft", "energy_above_hull_meV_per_atom": 12, "magnetic_order": "antiferromagnetic"}, "notes_on_the_results": {"notes": ["In the calculated order, spins are opposed in all of the Cr1–Cr2 pairs at 2.90 Å and in half of the Cr2–Cr2 pairs at 2.91 Å. An element's sites are numbered as they come in the structure. The real crystal's pattern can be another.", "Spin–orbit coupling is added to the collinear state by second variation. In r²SCAN the spin moments within atomic spheres are Cr1 ±2.39, Cr2 ±2.39 μB. This calculation leaves out the U, so its moments and gap differ from the ground state's. Without spin–orbit coupling, and on a rough k-mesh, the gap is about 3.2 eV.", "The easiest direction comes out as [0.32 0 1]. Spins along b cost 0.054 meV per magnetic atom more, and along [1 0 0.02], the hardest, 0.078. The barrier between the first two is K = 0.184 MJ/m³. In our tests on insulators semilocal functionals have missed by as much as this K, so which direction is easiest is in some doubt.", "In meV per magnetic atom, the energy along b less that along [0.32 0 1] is made of +0.041 from spin–orbit coupling in second variation and +0.012 from the dipolar fields between the atoms (without a sample's shape). Half the change in each element's spin–orbit energy is Li +0.000, Ga +0.000, Cr +0.040, O +0.001. That splits what two elements cause together equally between them, and would add up to the first part if second order were exact.", "Orbital moments are means over a site's atoms, projected on orthogonalised (Löwdin) atomic orbitals, in second variation, and positive where parallel to the atom's spin.", "The dipolar part is summed over the spin density of the run without spin–orbit coupling. It leaves out each atom's field on itself, taking an atom to be all the points that lie nearest to it. With touching spheres as the atoms, it would be +0.015 meV per magnetic atom, in place of +0.012.", "In its projected form, r²SCAN sees the spin density only along the direction that is being tested, so a tilt of the spins away from that direction has no exchange field. Symmetry lets the spins cant when they lie along some of these directions. The projected form leaves out the energy of that canting, which can exceed the whole anisotropy, and reverse its sign. Second variation in the multicollinear form, which includes canting but can also give an ion a false anisotropy, above all one of spin ½, would make the whole energy along b less that along [0.32 0 1] +0.051 meV per magnetic atom, in place of +0.054.", "The finest k-mesh has 288 points, with a smearing of 0.05 eV. The directions are compared by their free energies at that smearing. The PAW data and the cutoff, of 594 eV, are the defaults of the DFT code."]}, "run_times": {"this_property": ["r²SCAN single point (32 atoms, 36 k-points, spin-polarised): 31 s on 4 vCPUs (Intel Xeon).", "NumPy and SciPy, dipolar sum over the spin density: 28 s on 4 vCPUs (Intel Xeon).", "r²SCAN single point with force-theorem magnetic anisotropy, continued from the converged state, 2 runs (32 atoms, 36 k-points, 288-point k-mesh for the non-self-consistent bands, spin-polarised): 7.5 to 9.3 min each on 4 vCPUs (Intel Xeon).", "Together these used 71 vCPU-minutes."]}}